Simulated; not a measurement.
{"formula": "MgZr2Pt2", "space_group": "P4/mbm", "property": "optical response and colour of a metal", "method": {"name": "r²SCAN", "program": "dft", "known_error": "In our tests on 21 metals, its reflectance near 633 nm missed the measured one by 4 percentage points in the median, but by 19 to 28 in copper, TiN and AuAl₂, and in an earlier test by 38 in VN."}, "notes": ["The spectrum is that of independent particles, without local fields or spin–orbit coupling. The free electrons' damping isn't calculated, but taken as 0.1 eV. The transitions between bands are smeared by 0.1 eV, and their lifetimes, which would smooth peaks and dips, are left out.", "A reflectance is a flat surface's at normal incidence, and the colour is that of its mirror reflection in daylight. They and ε are means over polarisations. The film is free-standing and has that mean ε, and the sunlight is AM1.5G. The sphere is far smaller than the wavelength, and a value for a range is a mean over photon energy. The dip is the lowest clear local minimum from 390 to 750 nm, and its place is only rough.", "The lowest plasmon is taken as the first energy at which ε₁ rises through zero with an ε₂ under 2, or under 5 if that zero is sharp. The strongest peak of energy loss can lie far higher. Over 8 eV ε₁ often grazes zero, so the plasmon can be many eV wide, and another zero could have counted. Its energy hasn't been tested against measurement."], "structure": {"cell": {"a": 7.591, "c": 3.371}, "sites": [["Mg", "2a", 0, 0, 0], ["Zr", "4h", 0.1674, 0.6674, 0.5], ["Pt", "4g", 0.3673, 0.8673, 0]], "relaxed_in": "r²SCAN", "starting_structure": "a calculated one from the Alexandria database"}, "values": {"unscreened_plasma_energy_of_free_electrons_eV": 3.8, "least_unscreened_plasma_energy_over_polarisations_eV": 3.19, "polarisation_of_plasmon_and_onset": "along c", "lowest_plasmon_eV": 10.33, "interband_onset_eV": null, "reflectance_percent": {"450 nm": 49, "550 nm": 54, "633 nm": 56, "650 nm": 55}, "permittivity_at_633_nm": {"ε1": -1.1, "ε2": 20}, "dip_in_reflectance": {"wavelength_nm": 480, "reflectance_percent": 47}, "interband_ε2": {"0.5 eV": 77, "0.75 eV": 63, "1 eV": 37, "1.25 eV": 29, "1.5 eV": 22, "2 eV": 19, "3 eV": 15, "5 eV": 8.4}, "plasmonic_quality_−ε1/ε2_at_633_nm": 0.06, "colour_CIELAB": {"L*": 78, "a*": 1, "b*": 4, "C*": 5}, "sunlight_absorbed_by_an_opaque_piece_percent": 41, "daylight_through_a_10_nm_film_percent": 26, "width_of_hyperbolic_range_eV": 0.0, "absorption_of_a_small_sphere_in_water_um2_per_um3": {"400 to 700 nm": 15, "700 to 1350 nm": 5.7}, "mean_interband_ε2_from_800_to_2500_nm": 45}, "ground_state": {"method": "r²SCAN", "program": "dft", "energy_above_hull_meV_per_atom": 22, "magnetic_order": "none"}, "notes_on_the_results": {"notes": ["The free electrons' plasma energy is 3.80 eV (3.2 across c and 4.8 along c). The plasmon is given for light polarised along c, where the crystal conducts best. That polarisation's ε₁ first rises through zero at 2.67 eV, but with an ε₂ of 12 that is too damped to count as a plasmon. The lowest zero that is sharp, or has little loss, is the plasmon at 10.33 eV.", "For light polarised along c, the ε₂ of the transitions between bands is already over 1 at 0.3 eV, the lowest energy that is looked at, so no onset is given. A clear window, in which it stays under 1 just above the plasmon, is looked for only where the plasmon lies under 5 eV.", "At 633 nm, by axis, ε is 3.2 + 20i across c and −9.7 + 21i along c. Depending on the polarisation, it reflects 51% across c and 65% along c, a contrast of 14 points.", "The absorption of a small sphere of it in water has no strong, clear peak between 0.5 and 5 eV, but rises to 51 μm² per μm³ by 5 eV. The sphere's plasmon needs ε₁ near −3.5 and a small ε₂.", "From 3.84 eV to 5.59 eV, ε₁ is negative for one polarisation and positive for another, and that is the widest of several such stretches. But to count as hyperbolic it has to be larger in size than ε₂ in both, and no such range is 0.05 eV wide. Within that stretch it comes nearest at 4.07 eV, where ε is 2.0 + 8.6i across c and −2.1 + 8.6i along c."]}, "run_times": {"this_property": ["r²SCAN single point with independent-particle optics (10 atoms, 288 k-points, 144-point k-mesh for the optics, 170 bands, k·p interpolation between the k-points): 98 s on 4 vCPUs (AMD EPYC)."]}}